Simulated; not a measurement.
{"formula": "Na3YBi2Se6", "space_group": "C2/m", "property": "band gap", "method": {"name": "HSE06, without phonons or spin–orbit coupling, but for the values that name the coupling", "program": "dft", "known_error": "In our tests on 56 compounds of Tl, Pb or Bi, HSE06 without spin–orbit coupling missed the measured gap by 0.5 eV on average, and was usually too wide."}, "notes": ["HSE06's band edges were sought on its k-mesh, at points where the ground state's bands lie at or near their edges, and where its own levels pointed to a narrower gap. So a place that symmetry doesn't fix is usually taken from those bands, and is only rough.", "The change that spin–orbit coupling makes to the gap is from HSE06 made self-consistent with it.", "In our tests on 16 gaps under 4 eV, HSE06 with the coupling was 0.2 eV narrower than measured on average, and it can be 1 eV narrower in an ionic crystal.", "Coordinates of k are in the reciprocal axes of the conventional cell."], "values": {"band_gap_eV": 2.38, "gap_type": "indirect", "valence_top_at": "zone-boundary point k = (0, 1, 0)", "conduction_bottom_at": "near k = (0, 0, 0.33)", "least_direct_gap_eV": 2.65, "least_direct_gap_at": "zone-boundary point k = (0, 0, 0.5)", "band_gap_with_spin_orbit_eV": 1.75, "least_direct_gap_with_spin_orbit_eV": 2.03}, "structure": {"cell": {"a": 7.217, "b": 12.501, "c": 7.323, "beta": 109.16}, "sites": [["Na", "2a", 0, 0, 0], ["Na", "4g", 0, 0.3284, 0], ["Y", "2d", 0, 0.5, 0.5], ["Bi", "4h", 0, 0.1659, 0.5], ["Se", "4i", 0.2529, 0, 0.7397], ["Se", "8j", 0.2428, 0.3365, 0.7381]], "relaxed_in": "r²SCAN+rVV10", "starting_structure": "a calculated one from the Alexandria database"}, "ground_state": {"method": "r²SCAN+rVV10", "program": "dft", "energy_above_hull_meV_per_atom": 2, "band_gap_eV": 2.12, "band_gap_with_spin_orbit_eV": 1.51, "magnetic_order": "none"}, "run_times": {"this_property": ["HSE06 single point with band energies, 2 runs (12 atoms): 19 s (36 k-points, bands at 4 k-points) and 28 s (18 k-points, bands at 2 k-points) on 16 vCPUs.", "HSE06+SOC single point with band energies (12 atoms, 18 k-points, bands at 2 k-points): 87 s on 32 vCPUs (AMD EPYC).", "Together these used 59 vCPU-minutes."]}}